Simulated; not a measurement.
{"material": "amorphous Si₀.₆Y₀.₄O₁.₈ on monolayer MoSe₂", "family": "amorphous insulators on monolayer channels", "design": {"channel": "MoSe2", "host": "Si", "guest": "Y", "share": 0.4, "nitrogen": 0}, "what": "one cell of amorphous Si₀.₆Y₀.₄O₁.₈", "formula": "Y16O72Si24", "method": "Quenched from the melt with the learned potential PET-MAD, which also gave the vibrations, and relaxed with its cell in r²SCAN (our DFT code). The gap with vibrations is from one snapshot, so its difference from the gap at rest is noisy. A gap is at Γ. It passes over one filled level for every 20 anions, and up to as many empty ones that are spread over fewer than ten atoms. The optical permittivity is from r²SCAN in VASP.", "check_against_measurements": {"summary": "This method failed its check, against 20 barriers for holes by photoemission on MoS₂ and WS₂ of one or more layers. A change of insulator was 1.31 eV off (root mean square), where 0.5 was allowed and predicting no change gives 1.28. The values were 1.0 eV off, and the worst, one each of TiO₂ and ZnO, 2.5 eV. Three changes of channel on silica were 0.95 eV off, against 0.57. Six conduction edges by internal photoemission were from 0.4 eV too low to 1.4 eV too high. These figures are from before hydrogen was tethered to the anions in the melt. The channel's gap, which the barrier for electrons subtracts, is unchecked, as are the density, the permittivity and the bonds.", "properties": {}}, "caveats": ["By our own rule, a cell is partly crystallised if its cations' strongest Bragg peak is over half a perfect crystal's. Glassy ones have 0.15 to 0.4 of it, and some lie between.", "The hybrid's gaps of these glasses can miss those of real films by about 2 eV either way. Silica's is 9.9 eV against a measured 8.9 (Afanas'ev and Stesmans, 2000)."], "quench_ps": 13.8, "partly_crystallised": false, "density_g_cm3": 3.354, "optical_permittivity_zz": 2.722, "gap_ev": {"r2scan": 4.84, "hse06": 5.942, "dielectric_dependent_pbe0": 7.843, "dielectric_dependent_pbe0_with_vibrations": 7.568}, "cations": {"Si": {"anions_around": 4.0, "median_bond_angstrom": 1.629}, "Y": {"anions_around": 6.375, "median_bond_angstrom": 2.296}}, "largest_force_left_ev_angstrom": 0.043, "structure_from_learned_potential": {"lattice_angstrom": [[11.719, 0.0, 0.0], [0.0, 11.719, 0.0], [0.0, 0.0, 11.719]], "sites_fractional": [["Si", 0.3821, 0.4859, 0.3799], ["O", 0.8355, 0.2473, 0.7128], ["Y", 0.7199, 0.7351, 0.7017], ["O", 0.8955, 0.5837, 0.4627], ["Y", 0.7882, 0.4299, 0.7448], ["Si", 0.7498, 0.6563, 0.9676], ["Si", 0.4542, 0.4397, 0.1535], ["O", 0.1364, 0.2343, 0.3213], ["O", 0.5431, 0.2534, 0.497], ["O", 0.9876, 0.8391, 0.129], ["O", 0.4128, 0.7384, 0.5445], ["Si", 0.1414, 0.5491, 0.3396], ["Y", 0.601, 0.8972, 0.9597], ["O", 0.0502, 0.4964, 0.8934], ["O", 0.9093, 0.0983, 0.0447], ["O", 0.0476, 0.9282, 0.6623], ["O", 0.8561, 0.0388, 0.6921], ["Y", 0.1051, 0.3476, 0.8116], ["O", 0.111, 0.4921, 0.462], ["Si", 0.8157, 0.2906, 0.2772], ["O", 0.0883, 0.676, 0.3239], ["O", 0.415, 0.4001, 0.2789], ["Si", 0.9603, 0.5509, 0.5834], ["Si", 0.6908, 0.4767, 0.156], ["O", 0.422, 0.2401, 0.889], ["O", 0.8536, 0.8467, 0.5672], ["O", 0.2144, 0.2911, 0.9419], ["O", 0.2397, 0.9766, 0.7956], ["O", 0.2474, 0.6034, 0.7867], ["O", 0.9729, 0.4208, 0.6321], ["Y", 0.184, 0.0552, 0.401], ["Y", 0.2537, 0.5422, 0.6128], ["O", 0.4585, 0.5688, 0.8614], ["O", 0.432, 0.4586, 0.6703], ["O", 0.9855, 0.169, 0.5518], ["Si", 0.8642, 0.1569, 0.6121], ["Si", 0.6753, 0.2779, 0.4959], ["O", 0.2442, 0.0049, 0.2247], ["Y", 0.8229, 0.1772, 0.8836], ["O", 0.8589, 0.5987, 0.6747], ["O", 0.6246, 0.9223, 0.7565], ["O", 0.7874, 0.7449, 0.0692], ["Y", 0.1061, 0.3055, 0.5129], ["Si", 0.3434, 0.6488, 0.8715], ["O", 0.7011, 0.5451, 0.036], ["O", 0.8268, 0.3555, 0.914], ["Si", 0.9091, 0.9096, 0.6779], ["Si", 0.5188, 0.6991, 0.4629], ["Y", 0.6417, 0.7686, 0.214], ["Y", 0.9574, 0.7753, 0.4296], ["O", 0.9419, 0.3315, 0.3218], ["Si", 0.0286, 0.169, 0.0267], ["O", 0.5191, 0.1406, 0.7197], ["O", 0.6888, 0.5697, 0.2577], ["Y", 0.9309, 0.4618, 0.0258], ["Si", 0.3465, 0.8632, 0.5617], ["Si", 0.0619, 0.3214, 0.2486], ["O", 0.877, 0.8237, 0.7806], ["Si", 0.1566, 0.8808, 0.7347], ["O", 0.9419, 0.6077, 0.142], ["O", 0.3706, 0.7886, 0.8526], ["O", 0.5069, 0.7759, 0.0741], ["O", 0.3771, 0.383, 0.058], ["O", 0.2395, 0.8206, 0.6402], ["O", 0.2092, 0.3682, 0.6629], ["O", 0.3182, 0.7559, 0.1999], ["O", 0.6409, 0.5551, 0.7398], ["O", 0.1118, 0.4521, 0.2402], ["O", 0.5836, 0.3557, 0.8008], ["O", 0.0139, 0.2055, 0.8956], ["O", 0.2966, 0.9422, 0.0163], ["O", 0.4327, 0.9485, 0.6334], ["O", 0.2797, 0.5719, 0.3432], ["O", 0.4922, 0.565, 0.4205], ["Y", 0.717, 0.5299, 0.4434], ["O", 0.7187, 0.3338, 0.3687], ["O", 0.758, 0.1686, 0.5216], ["Y", 0.3871, 0.2743, 0.5939], ["Y", 0.8503, 0.9937, 0.1851], ["O", 0.5832, 0.3939, 0.1408], ["O", 0.1189, 0.8028, 0.8384], ["O", 0.6385, 0.1509, 0.9064], ["O", 0.3314, 0.4132, 0.4819], ["O", 0.0284, 0.2845, 0.1147], ["O", 0.6875, 0.9361, 0.1235], ["O", 0.7969, 0.3846, 0.1697], ["O", 0.709, 0.392, 0.5697], ["O", 0.3009, 0.921, 0.4494], ["O", 0.8105, 0.1585, 0.2529], ["O", 0.1303, 0.0846, 0.0566], ["Si", 0.901, 0.7352, 0.1556], ["Si", 0.3951, 0.6953, 0.1087], ["O", 0.4503, 0.9871, 0.8637], ["O", 0.5413, 0.7828, 0.3592], ["O", 0.3121, 0.6514, 0.0057], ["O", 0.6675, 0.7343, 0.8912], ["Si", 0.5129, 0.9984, 0.7333], ["O", 0.0513, 0.919, 0.3594], ["Si", 0.3287, 0.918, 0.8839], ["Si", 0.3358, 0.2688, 0.993], ["Y", 0.1573, 0.8295, 0.2249], ["Si", 0.258, 0.0514, 0.0974], ["O", 0.8367, 0.7827, 0.2755], ["O", 0.065, 0.6366, 0.6204], ["O", 0.639, 0.6812, 0.5313], ["O", 0.3421, 0.1589, 0.0801], ["Si", 0.5237, 0.4877, 0.7668], ["O", 0.2465, 0.1777, 0.5249], ["O", 0.8554, 0.6028, 0.9016], ["Y", 0.0139, 0.6609, 0.8078], ["Si", 0.5469, 0.223, 0.8362], ["O", 0.4585, 0.5778, 0.1535]]}, "structure_after_r2scan": {"lattice_angstrom": [[11.902, 0.042, -0.142], [0.042, 11.148, -0.135], [-0.142, -0.135, 12.124]], "sites_fractional": [["Si", 0.3842, 0.4992, 0.3885], ["O", 0.8488, 0.2513, 0.7029], ["Y", 0.7028, 0.7403, 0.7052], ["O", 0.8945, 0.6069, 0.4664], ["Y", 0.7811, 0.4287, 0.7369], ["Si", 0.7316, 0.6474, 0.9664], ["Si", 0.4478, 0.443, 0.1686], ["O", 0.1175, 0.2427, 0.3307], ["O", 0.5428, 0.2424, 0.4908], ["O", 0.986, 0.8186, 0.1138], ["O", 0.4209, 0.7499, 0.5356], ["Si", 0.1502, 0.5624, 0.3523], ["Y", 0.6076, 0.9172, 0.9647], ["O", 0.0386, 0.5018, 0.8959], ["O", 0.9241, 0.0978, 0.0349], ["O", 0.0518, 0.914, 0.6659], ["O", 0.8658, 0.0405, 0.6888], ["Y", 0.1623, 0.3788, 0.8359], ["O", 0.1223, 0.505, 0.4686], ["Si", 0.8151, 0.2943, 0.2749], ["O", 0.0887, 0.6903, 0.3302], ["O", 0.4012, 0.406, 0.2867], ["Si", 0.9478, 0.5623, 0.5854], ["Si", 0.6825, 0.4732, 0.1552], ["O", 0.4956, 0.2313, 0.953], ["O", 0.8629, 0.8498, 0.5586], ["O", 0.281, 0.2606, 0.9075], ["O", 0.2371, 0.9642, 0.7953], ["O", 0.2548, 0.562, 0.809], ["O", 0.9496, 0.42, 0.5985], ["Y", 0.1745, 0.0629, 0.3903], ["Y", 0.246, 0.5511, 0.622], ["O", 0.4665, 0.5544, 0.8742], ["O", 0.4256, 0.4414, 0.6868], ["O", 0.9815, 0.1559, 0.5367], ["Si", 0.8674, 0.1562, 0.6024], ["Si", 0.672, 0.2747, 0.4892], ["O", 0.2381, 0.0059, 0.219], ["Y", 0.8489, 0.1628, 0.8625], ["O", 0.8477, 0.604, 0.6742], ["O", 0.6048, 0.9133, 0.7384], ["O", 0.7816, 0.7345, 0.0663], ["Y", 0.092, 0.3112, 0.5203], ["Si", 0.3484, 0.6301, 0.8837], ["O", 0.678, 0.5381, 0.0356], ["O", 0.8083, 0.3404, 0.9005], ["Si", 0.9142, 0.9043, 0.6718], ["Si", 0.5269, 0.7134, 0.4583], ["Y", 0.6418, 0.7773, 0.2102], ["Y", 0.95, 0.7931, 0.4128], ["O", 0.9321, 0.3606, 0.3167], ["Si", 0.0349, 0.1819, 0.0334], ["O", 0.5046, 0.1449, 0.7358], ["O", 0.6937, 0.5731, 0.2543], ["Y", 0.9208, 0.4378, 0.0081], ["Si", 0.3337, 0.8611, 0.5624], ["Si", 0.0539, 0.3388, 0.2574], ["O", 0.8702, 0.8287, 0.7743], ["Si", 0.1589, 0.8598, 0.7346], ["O", 0.9306, 0.5825, 0.137], ["O", 0.3642, 0.7725, 0.8516], ["O", 0.5044, 0.79, 0.077], ["O", 0.3709, 0.385, 0.0712], ["O", 0.244, 0.7935, 0.6438], ["O", 0.1924, 0.375, 0.6635], ["O", 0.3141, 0.7668, 0.1944], ["O", 0.6286, 0.5579, 0.7353], ["O", 0.1209, 0.4647, 0.2528], ["O", 0.5941, 0.3489, 0.8016], ["O", 0.0265, 0.2511, 0.9185], ["O", 0.2927, 0.9368, 0.0116], ["O", 0.4061, 0.9623, 0.6354], ["O", 0.2846, 0.5938, 0.3564], ["O", 0.5021, 0.5726, 0.4144], ["Y", 0.7221, 0.5367, 0.4378], ["O", 0.7184, 0.3286, 0.3663], ["O", 0.7556, 0.1635, 0.5217], ["Y", 0.3895, 0.2699, 0.584], ["Y", 0.8696, 0.9896, 0.1784], ["O", 0.5733, 0.3897, 0.1603], ["O", 0.1226, 0.781, 0.8341], ["O", 0.6677, 0.1184, 0.8807], ["O", 0.3421, 0.4324, 0.4936], ["O", 0.0284, 0.2945, 0.1273], ["O", 0.6969, 0.9431, 0.1203], ["O", 0.7842, 0.3725, 0.1622], ["O", 0.6999, 0.3974, 0.5609], ["O", 0.2677, 0.9128, 0.4597], ["O", 0.8307, 0.1556, 0.2548], ["O", 0.1436, 0.1013, 0.0509], ["Si", 0.8952, 0.7184, 0.147], ["Si", 0.3972, 0.7051, 0.1118], ["O", 0.4447, 0.9802, 0.8629], ["O", 0.5525, 0.7968, 0.3577], ["O", 0.3203, 0.6442, 0.0123], ["O", 0.6593, 0.7419, 0.8948], ["Si", 0.4951, 0.9955, 0.7339], ["O", 0.03, 0.94, 0.3229], ["Si", 0.3258, 0.9091, 0.8846], ["Si", 0.3732, 0.2576, 0.0028], ["Y", 0.1484, 0.8264, 0.213], ["Si", 0.2624, 0.0498, 0.0973], ["O", 0.8389, 0.7825, 0.2612], ["O", 0.0568, 0.6301, 0.6425], ["O", 0.6424, 0.6923, 0.5305], ["O", 0.3573, 0.1508, 0.0915], ["Si", 0.5236, 0.4786, 0.7719], ["O", 0.2425, 0.1839, 0.5156], ["O", 0.8295, 0.5873, 0.8958], ["Y", 0.9858, 0.6632, 0.8144], ["Si", 0.5698, 0.2131, 0.8456], ["O", 0.4612, 0.5879, 0.1661]]}, "run_times": ["r²SCAN and HSE06 on the channel in our DFT code, 2 runs (3 to 12 atoms): 10 to 58 s each on 16 vCPUs (AMD EPYC).", "melt, quench and vibrations of the glass with PET-MAD, 6 runs (112 atoms): 1,840 to 2,457 s each on 4 vCPUs (AMD EPYC).", "r²SCAN relaxation of the glass in our DFT code, 6 runs (112 atoms): 93 to 392 s each on 16 vCPUs (AMD EPYC, Intel Xeon).", "levels of the glass in our DFT code, once with HSE06 and twice with dielectric-dependent PBE0, 6 runs (112 atoms): 180 to 493 s each on 16 vCPUs (AMD EPYC, Intel Xeon).", "melt and quench of the film with PET-MAD, 16 runs (138 atoms): 1,823 to 3,095 s each on 4 vCPUs (AMD EPYC).", "relaxation of the sheet on the film with PET-MAD and D3, 16 runs (174 atoms): 323 to 817 s each on 4 vCPUs (AMD EPYC, Intel Xeon).", "r²SCAN+rVV10 relaxation of the stack in our DFT code, 16 runs (174 atoms): 88 to 236 s each on 16 vCPUs (AMD EPYC, Intel Xeon)."]}